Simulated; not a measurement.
{"formula": "Gd7RuI12", "space_group": "R-3", "property": "electric field gradients and quadrupole couplings", "method": {"name": "r²SCAN+rVV10", "program": "dft", "known_error": "In our tests on 74 crystals, none a known magnet or with a U, 83 quadrupole couplings lay typically 10% from the measured ones, but small ones can be far off, and in four salts with nearly degenerate d orbitals Fe's Mössbauer splittings were mostly 1.6 to 3 times too large."}, "notes": ["The gradients are for atoms at rest. Vzz is the tensor's principal value of largest size. A coupling is the size of eQVzz/h, for the isotope's tabulated quadrupole moment Q (Stone, IAEA, INDC(NDS)-0833, 2021). A site's number counts its element's sites in the structure's order.", "Spin–orbit coupling is left out, which can move the gradients at and beside Gd and I. In our tests it moved some heavy elements' by next to nothing, and Bi's in Bi₂Se₃ by over half.", "The gradient at Gd1 and Gd2 is less sure than the known error says: in our tests on three metals, Gd's was 0.4 to 1.6 times the measured one.", "The remaining notes are on the crystal's structure and ground state.", "The ground state's band edges weren't searched for again with spin–orbit coupling, so its gap with that may be too wide. The ground state's two gaps alone don't show whether spin–orbit coupling has inverted the bands.", "Without a U, the gap in r²SCAN+rVV10 of a compound with moments on an open d shell can be several times too narrow.", "With spin–orbit coupling a gap in r²SCAN+rVV10 is usually too narrow, unless the bands are inverted, so it needn't be nearer the real one than the gap without.", "The magnetic orders were compared without spin–orbit coupling, which is strong on Ru, and can change which is lowest.", "r²SCAN+rVV10 can choose the wrong magnetic order, or give one to a crystal that really has none."], "caution": "Some of these results are doubtful; see the notes after them.", "values": {"sites": {"Gd1": {"Vzz_1e21_V_per_m2": -6.39, "asymmetry": 0.01, "isotope": "155Gd", "quadrupole_coupling_size_MHz": 196, "highest_NQR_line_MHz": 98.2}, "Gd2": {"Vzz_1e21_V_per_m2": -7.48, "asymmetry": 0.52, "isotope": "155Gd", "quadrupole_coupling_size_MHz": 230, "highest_NQR_line_MHz": 120}, "Ru": {"Vzz_1e21_V_per_m2": -12.8, "asymmetry": 0.01, "isotope": "101Ru", "quadrupole_coupling_size_MHz": 142, "highest_NQR_line_MHz": 42.7}, "I1": {"Vzz_1e21_V_per_m2": -17.6, "asymmetry": 0.93, "Vzz_axis": "at 89° to its shortest bond (to Gd)", "isotope": "127I", "quadrupole_coupling_size_MHz": 293, "highest_NQR_line_MHz": 78.5}, "I2": {"Vzz_1e21_V_per_m2": 3.21, "asymmetry": 0.45, "Vzz_axis": "towards a neighbouring Gd", "isotope": "127I", "quadrupole_coupling_size_MHz": 53.4, "highest_NQR_line_MHz": 15.5}}}, "structure": {"cell": {"a": 15.578, "c": 10.533}, "sites": [["Gd", "3a", 0, 0, 0], ["Gd", "18f", 0.0441, 0.1574, 0.3491], ["Ru", "3b", 0, 0, 0.5], ["I", "18f", 0.0208, 0.5876, 0.1628], ["I", "18f", 0.0532, 0.1888, 0.8426]], "relaxed_in": "r²SCAN+rVV10", "starting_structure": "a calculated one from the Open Quantum Materials Database"}, "ground_state": {"method": "r²SCAN+rVV10", "program": "dft", "energy_above_hull_meV_per_atom": 0, "magnetic_order": "antiferromagnetic"}, "notes_on_the_results": {"notes": ["By Löwdin's projections, I1's p orbital along the axis of Vzz holds 1.87 electrons, and the two across it 1.74 each on average; I2's p orbital along the axis of Vzz holds 1.74 electrons, and the two across it 1.75 each on average. These counts move charge from anions to cations, so they compare only between sites with like neighbours, and to about 0.03 electron. In our tests an imbalance of under 0.2 electron followed the gradient poorly.", "The gradients are those of the magnetic state, whose order, uneven filling of the orbitals or slight distortion can give a site a gradient or an asymmetry that the structure's symmetry forbids. Where it makes a site's atoms differ, the largest is given. Vzz runs from −7.48 to −7.25 at Gd2. An NQR line leaves out the hyperfine field of that order, which would split it.", "Where the asymmetry is near 1, Vzz's sign and axis say little."]}, "run_times": {"this_property": ["r²SCAN+rVV10 single point with electric field gradients (40 atoms, 32 k-points, spin-polarised): 60 min on 16 vCPUs (AMD EPYC).", "r²SCAN+rVV10 single point (40 atoms, 32 k-points, spin-polarised): 57 min on 16 vCPUs (AMD EPYC).", "Together these used 31 vCPU-hours."]}}